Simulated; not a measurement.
{"formula": "NiSi2", "space_group": "Fm-3m", "property": "dilute substitutional solute", "of": {"solute": "Bi"}, "method": {"name": "r²SCAN supercell, relaxed in a fixed cell and corrected for its strain", "program": "dft", "known_error": "In pure non-magnetic metals, plain r²SCAN missed 22 measured heats of solution by 0.13 eV on average and up to 0.5, 32 changes of volume by 0.6 Å³ and up to 3.8, with transition metals' the worst, and 18 bindings with a vacancy by 0.07 eV and up to 0.2, and all three heats at saturation were 0.3 to 0.7 eV too high; no compound was checked."}, "notes": ["One atom of Bi took the place of one of Si or Ni in a supercell of 48 atoms that repeats every 9.3 Å, and the atoms were relaxed in the fixed cell. Each of two unlike sites was calculated.", "No site between the atoms was calculated. Each relaxation kept its starting symmetry, so a lower form with less would have been missed. Zero-point motion and the entropy of vibrations are left out."], "caution": "Some of these results are doubtful; see the notes after them.", "structure": {"cell": {"a": 5.384}, "sites": [["Ni", "4a", 0, 0, 0], ["Si", "8c", 0.25, 0.25, 0.25]], "relaxed_in": "r²SCAN", "starting_structure": "a measured one from the Crystallography Open Database"}, "values": {"replaces": "Si", "heat_of_solution_from_its_element_eV": 3.02, "chemical_potential_of_the_replaced_atom_for_that_heat_from_its_element_eV": -0.1, "heat_of_solution_at_saturation_eV": 3.02, "change_of_volume_Å3_per_solute_atom": 19.4, "strongest_binding_with_a_neighbouring_vacancy_that_is_not_rare_at_that_chemical_potential_eV": 0.76, "that_vacancy_is_of": "Si"}, "ground_state": {"method": "r²SCAN", "program": "dft", "energy_above_hull_meV_per_atom": 0, "magnetic_order": "none"}, "notes_on_the_results": {"notes": ["Its heat of solution on Si is 3.02 eV, counted from rhombohedral Bi (space group R-3m). That is for the growth of the host that favours the solute most, with a chemical potential, counted from the element at 0 K, of −0.10 eV for Si, in equilibrium with solid NiSi from the Materials Project. It would be 6.24 eV on Ni, in the growth that favours each. So those differences aren't site preferences. In a growth in which the host is poorest in Si, the Bi prefers the site of Si to that of Ni by 3.43 eV. In a growth in which the host is poorest in Ni, the Bi prefers the site of Si to that of Ni by 3.11 eV. None of the compounds of Bi that were calculated would form first in that growth, so the heat at saturation is the same. The higher that is, the less dissolves.", "Relaxing moves the nearest atoms: 4 Ni by 0.19 Å outwards on average; 6 Si by 0.12 Å outwards on average. By the cell's stress and the host's bulk modulus, each atom of Bi would swell the crystal by 19.4 Å³, or 149% of a mean atom's volume. For the fixed cell's strain, 0.20 eV has been taken off its energy there. For so large a misfit, larger cells changed the heats by up to 0.2 eV in our tests. No moment was put on the solute.", "Its binding energy with a vacancy of Si at 2.69 Å is 0.76 eV, so they attract. There the Bi, which is on Si, moves 0.36 Å towards the empty site. With other neighbours it is 0.90 eV for Ni at 2.33 Å. Each is counted from the solute and the vacancy in cells of their own, with every cell corrected for its strain. A lone vacancy takes 0.14 eV on Si and 1.73 eV on Ni, in the growth for which the heat of solution is given. A kind that takes over 0.3 eV more than the cheapest is rare, and its binding doesn't count."]}, "run_times": {"this_property": ["Choice of a supercell: 4 s on 16 vCPUs (AMD EPYC).", "r²SCAN single point, 3 runs (3 atoms, 5,488 k-points): 6 to 7 s each on 4 vCPUs, summing to 19 s.", "r²SCAN single point, 12 runs: from 15 s (48 atoms, 3×3×3 k-mesh, spin-polarised) to 2.3 min (47 atoms, 7×7×7 k-mesh) on 16 vCPUs (AMD EPYC), summing to 8.5 min.", "r²SCAN relaxation in a fixed cell, 12 runs (3×3×3 k-mesh): from 10 s (47 atoms, 5 steps) to 41 s (47 atoms, 6 steps) on 16 vCPUs (AMD EPYC), summing to 4.0 min.", "Together these used 3.4 vCPU-hours.", "Its runs, timed or not, include those on the perfect crystal, but not any shared ones behind its elements' energies and its competing phases."]}}